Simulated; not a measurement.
{"formula": "BaNiF5", "space_group": "Immm", "property": "effective masses", "method": {"name": "r²SCAN+U without spin–orbit coupling or phonons, as the bare bands' conductivity masses, averaged over each edge's carriers at 300 K", "program": "The DFT code and BoltzTraP2 26.3.1"}, "notes": ["A carrier's mass is the harmonic mean over directions.", "The distance to the next band is the least at one k-point, among the states within 0.1 eV of the edge.", "The moments are held in their order, which a real crystal may have lost at 300 K. Another order, even of nearly the same energy, can halve or double a heavy mass.", "Values are capped at 50 mₑ. A heavier mass is only rough, and the interpolation's noise can make it far too light.", "These masses can depend strongly on the U, and with the same U two codes differed by a quarter in one of our tests. Real carriers in such a crystal may hop as small polarons, which are left out.", "The remaining notes are on the crystal's structure and ground state.", "In our tests on five chlorides and bromides, the gap in r²SCAN with a U was up to 1.5 eV too narrow. We have tested no fluoride, whose gap may be several eV too narrow.", "r²SCAN+U can choose the wrong magnetic order, or give one to a crystal that really has none."], "caution": "Some of these results are doubtful; see the notes after them.", "values": {"electron_mass_mₑ": 7.4, "electron_masses_by_direction_mₑ": {"along b": 2.5, "along c": "over 50", "along a": "over 50"}, "electron_density_of_states_mass_mₑ": 18, "effective_density_of_conduction_states_at_300_K_per_cm3": 1.9e+21, "distance_to_the_next_conduction_band_of_its_spin_eV": 1.44, "hole_mass_mₑ": 2.1, "hole_masses_by_direction_mₑ": {"along a": 0.72, "along b": 25, "along c": "over 50"}, "hole_density_of_states_mass_mₑ": 10, "effective_density_of_valence_states_at_300_K_per_cm3": 8.2e+20, "distance_to_the_next_valence_band_of_its_spin_eV": 0.07}, "structure": {"cell": {"a": 4.229, "b": 5.555, "c": 8.004}, "sites": [["Ba", "2a", 0, 0, 0], ["Ni", "2c", 0.5, 0.5, 0], ["F", "2d", 0.5, 0, 0.5], ["F", "8l", 0, 0.2355, 0.3472]], "relaxed_in": "r²SCAN+U (U = 2.4 eV on Ni)", "starting_structure": "a calculated one from the Alexandria database"}, "ground_state": {"method": "r²SCAN+U", "program": "dft", "energy_above_hull_meV_per_atom": 31, "magnetic_order": "antiferromagnetic"}, "notes_on_the_results": {"notes": ["Electrons: 2.48 mₑ along b, 790 along c and 2300 along a, with a harmonic mean of 7.40. Their density-of-states mass, with all bands and valleys, is 18.2 mₑ. At the edge's own wavevector, the next band of its spin lies 1.46 eV higher. Among the states within 0.1 eV of the edge, that vertical distance falls to about 1.44 eV.", "Holes: 0.72 mₑ along a, 25.2 along b and 62 along c, with a harmonic mean of 2.07. Their density-of-states mass, with all bands and valleys, is 10.2 mₑ. At the edge's own wavevector, the next band of its spin lies 0.23 eV lower. Among the states within 0.1 eV of the edge, that vertical distance falls to about 0.07 eV.", "The gap of these bands, 2.21 eV, is well under HSE06's, 3.98, but HSE06 can overstate the gaps of such compounds, so either may be the nearer.", "The magnetic cell is twice as large as the crystal's primitive cell. That folds the bands, so the next band can be the same one, brought from another wavevector.", "The remaining notes are on the crystal's structure and ground state.", "The crystal's relaxation moved far from the starting structure.", "The crystal's relaxation began in space group C2/c with 14 atoms in the primitive cell, and ended within 0.03 Å of the higher symmetry of space group Immm.", "The crystal lies 31 meV per atom above another structure of this formula, one built by analogy with a form of BaMnF₅, in space group P2_12_12_1."], "on_the_method": {"known_error": "We have no test on magnets or on bands as narrow as its electrons', whose masses depend strongly on the functional and the U, and whose real carriers often hop as small polarons."}}, "run_times": {"this_property": ["r²SCAN+U single point with band energies, 6 runs (14 atoms, 196 k-points, spin-polarised): from 18 s (bands at 2 k-points) to 90 s (bands at 320 k-points) on 16 vCPUs (AMD EPYC), summing to 4.3 min.", "BoltzTraP2, band interpolation and Boltzmann transport (14 atoms, 14 bands, 698 irreducible k-points): 12 s on 4 vCPUs (AMD EPYC).", "Together these used 70 vCPU-minutes."]}}